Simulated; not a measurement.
{"formula": "AgCuSe", "space_group": "Cm", "property": "effective masses", "method": {"name": "r²SCAN without spin–orbit coupling or phonons, as the bare bands' conductivity masses, averaged over each edge's carriers at 300 K", "program": "The DFT code and BoltzTraP2 26.3.1"}, "notes": ["A carrier's mass is the harmonic mean over directions.", "The distance to the next band is the least at one k-point, among the states within 0.1 eV of the edge.", "Coordinates of k are in the reciprocal axes of the conventional cell.", "The remaining notes are on the crystal's structure and ground state.", "r²SCAN puts Cu's and Ag's filled d levels too high, so such a compound's gap is typically 0.6 to 1.1 eV too narrow, and can close."], "caution": "Some of these results are doubtful; see the notes after them.", "values": {"electron_mass_mₑ": 0.29, "electron_masses_by_direction_mₑ": {"along b": 0.25, "at 12° from the normal to the ab plane": 0.26, "at 12° from a": 0.41}, "electron_density_of_states_mass_mₑ": 0.41, "effective_density_of_conduction_states_at_300_K_per_cm3": 6.6e+18, "conduction_bottom_at": "near k = (0.09, 0, −0.02)", "distance_to_the_next_conduction_band_eV": 0.53, "hole_mass_mₑ": 0.8, "hole_masses_by_direction_mₑ": {"along b": 0.34, "at 11° from [101]": 2.3, "at 23° from [10−1]": 3.0}, "hole_density_of_states_mass_mₑ": 1.8, "effective_density_of_valence_states_at_300_K_per_cm3": 6.3e+19, "valence_top_at": "near k = (0.27, 0, 0.07)", "distance_to_the_next_valence_band_eV": 0.28}, "structure": {"cell": {"a": 8.463, "b": 4.22, "c": 6.868, "beta": 95.75}, "sites": [["Ag", "2a", 0, 0, 0], ["Ag", "2a", 0.4371, 0, 0.6713], ["Cu", "2a", 0.2141, 0, 0.3463], ["Cu", "2a", 0.5085, 0, 0.2653], ["Se", "2a", 0.3111, 0, 0.0079], ["Se", "2a", 0.7041, 0, 0.5185]], "relaxed_in": "r²SCAN", "starting_structure": "a calculated one from the Alexandria database"}, "ground_state": {"method": "r²SCAN", "program": "dft", "energy_above_hull_meV_per_atom": 49, "magnetic_order": "none"}, "notes_on_the_results": {"notes": ["The gap of these bands, 0.43 eV, is well under HSE06's with spin–orbit coupling, 0.95, so a light band's mass is probably too light.", "The remaining notes are on the crystal's structure and ground state.", "Another structure of this formula, one from Alexandria in space group C2/m, lies 41 meV per atom below the crystal."], "on_the_method": {"known_error": "These bands' gap is far from HSE06's, which our tests don't cover, and a light band's mass can then be off by a factor of two or more."}}, "run_times": {"this_property": ["r²SCAN single point with band energies, 3 runs (6 atoms, 200 k-points): from 12 s (bands at 1 k-point) to 22 s (bands at 116 k-points) on 4 vCPUs (AMD EPYC), summing to 55 s.", "r²SCAN single point with band energies, 3 runs (6 atoms, 200 k-points): from 9 s to 21 s (both of those: bands at 320 k-points) on 16 vCPUs, summing to 42 s.", "BoltzTraP2, band interpolation and Boltzmann transport (6 atoms, 3 bands, 605 irreducible k-points): 9 s on 4 vCPUs (AMD EPYC).", "Together these used 15 vCPU-minutes."]}}